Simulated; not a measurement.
{"formula": "Ba2OBr2", "space_group": "Ibam", "property": "band gap", "method": {"name": "HSE06, without phonons or spin–orbit coupling, but for the values that name the coupling", "program": "dft"}, "notes": ["HSE06's band edges were sought on its k-mesh, at points where the ground state's bands lie at or near their edges, and where its own levels pointed to a narrower gap. So a place that symmetry doesn't fix is usually taken from those bands, and is only rough.", "Coordinates of k are in the reciprocal axes of the conventional cell."], "values": {"band_gap_eV": 4.42, "gap_type": "indirect", "valence_top_at": "near k = (0.55, 0, 0)", "conduction_bottom_at": "zone-boundary point k = (0, 1, 0)", "least_direct_gap_eV": 4.59, "least_direct_gap_at": "zone-boundary point k = (0, 1, 0)", "band_gap_with_spin_orbit_eV": 4.41}, "structure": {"cell": {"a": 7.181, "b": 13.111, "c": 6.575}, "sites": [["Ba", "8j", 0.187, 0.099, 0], ["O", "4a", 0, 0, 0.25], ["Br", "8j", 0.1551, 0.3527, 0]], "relaxed_in": "r²SCAN+rVV10", "starting_structure": "a calculated one from the Materials Project"}, "ground_state": {"method": "r²SCAN+rVV10", "program": "dft", "energy_above_hull_meV_per_atom": 0, "band_gap_eV": 3.45, "magnetic_order": "none"}, "notes_on_the_results": {"notes": ["The gap with spin–orbit coupling is HSE06's, less the 0.01 eV that the coupling takes from the gap in r²SCAN on this structure."], "on_the_method": {"known_error": "In our tests on crystals other than halides to which it gave 4 to 6 eV, HSE06 missed 14 measured band gaps by 0.4 eV on average, nearly always too narrow, and 28 edges of absorption by as much, either way."}}, "run_times": {"this_property": ["HSE06 single point with band energies (10 atoms, 16 k-points, bands at 4 k-points): 14 s on 16 vCPUs (AMD EPYC).", "r²SCAN single point, 2 runs (10 atoms): 8 s (32 k-points) and 10 s (128 k-points) on 4 vCPUs (AMD EPYC).", "r²SCAN single point with band energies, 2 runs (10 atoms, 32 k-points): 10 s (bands at 17 k-points) and 19 s (bands at 60 k-points) on 4 vCPUs (AMD EPYC).", "r²SCAN+SOC single point with band energies (10 atoms, 32 k-points, with a search for the band edges over many further k-points): 21 s on 16 vCPUs (AMD EPYC).", "Together these used 12 vCPU-minutes.", "Of these, the runs added for a study of the band edges with spin–orbit coupling (methods run: r²SCAN, r²SCAN+SOC) used 8.7 vCPU-minutes.", "A calculation may also rest on runs that weren't added for it."]}}